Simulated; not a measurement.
{"formula": "K3Tl3RuO8", "space_group": "C2/m", "property": "relaxed structure and formation energy", "method": {"name": "r²SCAN", "program": "our DFT code", "known_error": "On oxides and halides in our tests, it missed measured formation enthalpies by 0.07 eV per atom and volumes by 1% on average. Its competing phases and elements may have used any of our builds. Put on one zero, their energies agreed within 0.13 meV per atom in nine of ten, but about one magnetic run in fifty ended in another state."}, "notes": ["A learned potential took the relaxation's first steps, and DFT finished it. No distortion of lower symmetry was looked for, except any that an order of spins or orbitals brings, so the crystal may be unstable against one.", "The values with spin–orbit coupling rest on a further run, with no atom moved and the spins started along c. All the others leave it out. In our tests on six compounds, our DFT code and VASP differed by 0.01 eV per atom on average in the coupling's effect on the formation energy.", "The hull is built from a list of measured and predicted phases of these elements, in the same method. Most of those were relaxed by a learned potential and then loosely by DFT, which in a few left the potential's cell as it was.", "In our tests the cohesive energies of 22 transition metals missed by 0.4 eV per atom on average, and a compound carries its elements' errors in proportion.", "Without spin–orbit coupling, which lowers free atoms of Tl, Pb, Bi and Po, the cohesive energy is too high.", "The states at the Fermi level are averaged over about 0.1 eV.", "A label such as K1 counts that element's sites, in the structure's order.", "The formation energy is relative to bcc K, hcp Tl, hcp Ru and O₂ molecules.", "Our list of phases has no other structure of this formula, so none was compared.", "Without a U, r²SCAN can turn an insulating oxide or halide with moments into a metal.", "The magnetic orders were compared without spin–orbit coupling, which is strong on Ru, and can change which is lowest.", "r²SCAN can give a metal moments that are too large, or that the real one lacks, and can choose the wrong order."], "caution": "Some of these results are doubtful; see the notes after them.", "structure": {"cell": {"a": 11.609, "b": 6.82, "c": 7.326, "beta": 122.75}, "sites": [["K", "2a", 0, 0, 0], ["K", "4e", 0.25, 0.25, 0], ["Tl", "2d", 0, 0.5, 0.5], ["Tl", "4f", 0.25, 0.25, 0.5], ["Ru", "2c", 0, 0, 0.5], ["O", "4i", 0.2046, 0, 0.6756], ["O", "4i", 0.2767, 0, 0.3055], ["O", "8j", 0.0138, 0.2107, 0.3248]], "relaxed_in": "r²SCAN", "before_relaxation": {"source": "a calculated one from the Alexandria database", "space_group": "C2/m", "cell": {"a": 11.862, "b": 6.897, "c": 7.404, "beta": 122.64}, "sites": [["K", "2a", 0, 0, 0], ["K", "4e", 0.25, 0.25, 0], ["Tl", "2d", 0, 0.5, 0.5], ["Tl", "4f", 0.25, 0.25, 0.5], ["Ru", "2c", 0, 0, 0.5], ["O", "4i", 0.2016, 0, 0.6755], ["O", "4i", 0.2719, 0, 0.305], ["O", "8j", 0.0126, 0.2114, 0.3246]]}}, "values": {"formation_energy_eV_per_atom": -1.188, "energy_above_hull_meV_per_atom": 30, "cohesive_energy_eV_per_atom": 3.71, "band_gap_eV": 0.0, "states_at_fermi_level_per_eV_per_atom": 0.11, "unenhanced_sommerfeld_coefficient_mJ_per_K2_per_mol_of_atoms": 0.25, "density_g_per_cm3": 6.53, "volume_Å3_per_atom": 16.26, "magnetic_order": "antiferromagnetic", "kind_of_order_is_decided_in_this_method": false, "net_moment_μB_per_formula_unit": 0.0, "formation_energy_with_spin_orbit_eV_per_atom": -1.168, "band_gap_with_spin_orbit_eV": 0.0, "states_at_fermi_level_with_spin_orbit_per_eV_per_atom": 0.11, "dimensions_of_bonding": 3, "is_polar": false, "nearest_neighbours_Å": {"Ru–O": 1.99, "Tl–O": 2.18, "K–O": 2.69}, "neighbours": {"K1 and K2": "6 O at 2.69 to 2.75 Å", "Tl1 and Tl2": "6 O at 2.18 to 2.41 Å", "Ru": "6 O (4 at 1.99 and 2 at 2.00 Å) [RuO₆ octahedron, angles 86 to 94°]", "O1 and O3": "1 Ru at 1.99 to 2.00 Å, 2 Tl at 2.33 to 2.41 Å and 2 K at 2.69 to 2.73 Å", "O2": "3 Tl (1 at 2.18 and 2 at 2.35 Å) and 3 K (2 at 2.70 and 1 at 2.75 Å)"}, "shortest_distances_of_other_pairs_Å": {"K–K": 3.37, "Tl–Tl": 3.37, "Tl–Ru": 3.37, "K–Tl": 3.64, "K–Ru": 3.64}, "lowest_mixture_of_other_formulas": [{"formula": "K2RuO4", "space_group": "P2_1/c", "share_of_atoms": 0.467, "formation_energy_eV_per_atom": -1.506, "structure_is_by_analogy": true}, {"formula": "KTlO2", "space_group": "R-3m", "share_of_atoms": 0.267, "formation_energy_eV_per_atom": -1.182, "structure_is_from": "the Materials Project"}, {"formula": "Tl4O3", "space_group": "P2_1/m", "share_of_atoms": 0.156, "formation_energy_eV_per_atom": -0.727, "structure_is_from": "the Materials Project"}, {"formula": "Tl2O3", "space_group": "Ia-3", "share_of_atoms": 0.111, "formation_energy_eV_per_atom": -0.783, "structure_is_from": "the Materials Project"}], "energy_above_that_mixture_meV_per_atom": 30}, "notes_on_the_results": {"notes": ["Through its 6 O, each Tl shares edges with 4 Tl and 2 Ru. Through its 6 O, Ru shares edges with 6 Tl. That count leaves out K.", "The magnetic order is undecided, since the lowest states are too close to rank with confidence."]}, "run_times": {"relaxation_and_ground_state": ["The learned potential PET-MAD, first guess at the structure, which DFT may not use (15 atoms): 16 s on 4 vCPUs (AMD EPYC).", "Our DFT code, r²SCAN single point, 2 runs (15 atoms): 22 s (48 k-points, spin-polarised) and 36 s (5×5×5 k-mesh, light settings) on 4 vCPUs (Intel Xeon).", "Our DFT code, r²SCAN single point, 10 runs (spin-polarised, light settings): from 12 s (15 atoms, 120 k-points) to 40 s (30 atoms, 64 k-points) on 16 vCPUs (Intel Xeon), summing to 3.7 min.", "Our DFT code, r²SCAN relaxation, 6 runs (spin-polarised): from 45 s (30 atoms, 240 k-points, 2 steps) to 6.1 min (60 atoms, 50 k-points, 9 steps) on 16 vCPUs, summing to 12 min.", "Our DFT code, r²SCAN single point with band energies (30 atoms, 240 k-points, bands at 162 k-points, spin-polarised): 2.2 min on 16 vCPUs (Intel Xeon).", "Our DFT code, r²SCAN single point with density of states (30 atoms, 42 k-points, 336-point k-mesh for the density of states, spin-polarised): 95 s on 16 vCPUs (Intel Xeon).", "Our DFT code, r²SCAN+SOC single point with density of states (30 atoms, 42 k-points, 336-point k-mesh for the density of states): 4.9 min on 16 vCPUs (Intel Xeon).", "Together these used 6.5 vCPU-hours."]}}